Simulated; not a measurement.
{"formula": "NpCl3", "space_group": "P6_3/m", "property": "Bader charges", "method": {"name": "r²SCAN+U (U = 1 eV on Np), with Bader's analysis of the density", "program": "our DFT code", "known_error": "In our tests on over 100 crystals, our DFT code's and VASP's mean charges of an element differed by 0.01 e in the median, and by about 0.3 e at most, in perchlorates, where our DFT code's match a calculation with all the electrons."}, "notes": ["A Bader charge is not an oxidation state: in a salt it's usually smaller, and in an alloy it also counts how the atoms share the space.", "Our own script averages the atoms' charges, and gives any maximum of the density on a bond between two like atoms of a non-metal or metalloid to those atoms.", "The values leave out spin–orbit coupling.", "The remaining notes are on the crystal's structure and ground state.", "The ground state's moments on neptunium are the spins alone, without the orbital moments that spin–orbit coupling brings. The real moments on neptunium, and their order, may be quite different, or they may vanish.", "With spin–orbit coupling a gap in r²SCAN+U is usually too narrow, so it needn't be nearer the real one than the gap without.", "r²SCAN+U can choose the wrong magnetic order, or give one to a crystal that really has none."], "caution": "The crystal's structure or ground state is in some doubt; see the notes after the results.", "structure": {"cell": {"a": 7.478, "c": 4.302}, "sites": [["Np", "2c", "1/3", "2/3", 0.25], ["Cl", "6h", 0.3894, 0.0853, 0.25]], "relaxed_in": "r²SCAN+U (U = 1 eV on Np)", "starting_structure": "a measured one from the Crystallography Open Database"}, "values": {"mean_charges_e": {"Np": 2.13, "Cl": -0.71}, "mean_basin_volumes_Å3": {"Np": 19.8, "Cl": 26.8}}, "ground_state": {"method": "r²SCAN+U", "program": "our DFT code", "energy_above_hull_meV_per_atom": 0, "magnetic_order": "ferromagnetic"}, "notes_on_the_results": {"notes": ["The basins leave out 4% of the cell, where the density is under 0.001 electrons per bohr³.", "The remaining notes are on the crystal's structure and ground state.", "An order of the f orbitals shifts atoms by up to 0.01 Å, which is averaged out in the structure that is given."]}, "run_times": {"this_property": ["Our DFT code, r²SCAN+U single point with Bader charges (8 atoms, 324 k-points, spin-polarised): 90 s on 4 vCPUs (AMD EPYC)."]}}